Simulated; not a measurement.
{"formula": "K3PdH5", "space_group": "P4/mbm", "property": "lattice thermal conductivity", "of": {"temperature_K": 600}, "method": {"name": "the phonons' Boltzmann equation with three-phonon, four-phonon and isotope scattering, and wave-like tunnelling between branches, on forces from r²SCAN", "program": "The DFT code, phono3py 4.13 and FourPhonon 1.3, with our own scripts for the force constants", "known_error": "In our tests near 300 K, some in PBEsol, crystals that were too anharmonic for this method or had imaginary modes came out at 0.3 to 4 times the measured value."}, "notes": ["An element's sites are numbered in the order in which the structure lists them.", "Wavevectors q are in the reciprocal axes of the conventional cell.", "The remaining notes are on the crystal's structure and ground state.", "The gap in r²SCAN is typically 20 to 30% too narrow, by our tests."], "caution": "Some of these results are doubtful; see the notes after them.", "structure": {"cell": {"a": 7.347, "c": 5.788}, "sites": [["K", "2a", 0, 0, 0], ["K", "4h", 0.1833, 0.6833, 0.5], ["Pd", "2d", 0, 0.5, 0], ["H", "2b", 0, 0, 0.5], ["H", "8k", 0.3869, 0.8869, 0.1987]], "relaxed_in": "r²SCAN", "starting_structure": "a measured one, of the deuterated compound, from the Crystallography Open Database"}, "values": {"conductivity_W_per_m_K": null}, "ground_state": {"method": "r²SCAN", "program": "dft", "energy_above_hull_meV_per_atom": 0, "magnetic_order": "none"}, "notes_on_the_results": {"notes": ["The conductivity isn't settled, since in displacements as large as thermal motion's at 600 K the cubic forces are 34.4% of the harmonic ones, and we trust force constants of the lattice at rest only up to 30%. The fitted force constants give no imaginary phonon.", "The calculation gives its phonons a mean width of 42.4% of their frequencies, counting none as over 100%, which is too wide for the method, whose limit is 8%. That width may be the method's error, since the crystal has stiff bonds, with phonons up to 1915 cm⁻¹, and where such bonds swing, as in a molecular ion, this method can overstate four-phonon scattering. Without four-phonon scattering, whose calculated rates are unsure once they are so high, the mean width would be 6.4%. The solution itself came to 0.88 W/(m K), as a mean over directions. That and the figures below may be far off, and count as no values. In our tests, crystals that were too anharmonic mostly came out at 0.4 to 0.9 times their measured conductivities, but CuI at 4 times. The force constants were fitted to the forces in 66 randomly displaced supercells, with Born charges found by perturbation theory with r²SCAN.", "By direction, the solution came to 0.74 W/(m K) in the plane of a and b, and 1.15 along c.", "The heat capacity is 1.96 MJ/(m³ K). In displacements as large as classical thermal motion's, the cubic forces are 34% of the harmonic ones. The strongest bonds set that figure, which says little of a loosely held atom. Over all the modes, most of which carry little heat, the phonons' widths are on average 42.4% of their frequencies, and would be 6.4% without four-phonon scattering. Four-phonon collisions make 54% of the scattering of those that carry the heat.", "Half of the heat is carried by phonons below 53 cm⁻¹, and nine tenths below 152, in a spectrum that reaches 1915 and whose widest gap runs from 801 to 1555. Half is carried by free paths of over 0.67 nm, in modes that hold 2.6% of the heat capacity. Half is carried by phonons that are faster than 1.9 km/s, and half by those that live longer than 0.57 ps. These medians follow whichever modes still carry the heat, so more scattering can raise them.", "By frequency, in steps of 100 cm⁻¹ from zero, the shares of the heat are 69, 22, 0, 0, 0 and 7%, with 2% above 600. By branch, counted from the lowest at each wavevector, the first 6 carry 11, 20, 21, 4, 2 and 1%, and the other 48 together 41%.", "These are the 8 modes with the largest shares of the heat on this mesh of 441 wavevectors, each with its number of equivalent wavevectors, its frequency, speed and lifetime, and their joint share: branch 2 at q = (1/7, 0, 0), ×4, 16 cm⁻¹, 2.4 km/s, 6.7 ps, 5.5%; branch 3 at q = (1/7, 0, 0), ×4, 22 cm⁻¹, 3.4 km/s, 2.7 ps, 4.3%; branch 3 at q = (1/7, 1/7, 0), ×4, 34 cm⁻¹, 3.5 km/s, 2.5 ps, 3.7%; branch 3 at q = (2/7, 1/7, 0), ×8, 50 cm⁻¹, 2.9 km/s, 1.4 ps, 2.2%; branch 1 at q = (1/7, 0, 1/9), ×8, 19 cm⁻¹, 2.0 km/s, 2.0 ps, 2.1%; branch 3 at q = (0, 0, 1/9), ×2, 26 cm⁻¹, 3.9 km/s, 1.8 ps, 2.0%; branch 3 at q = (1/7, 0, 1/9), ×8, 33 cm⁻¹, 3.6 km/s, 0.62 ps, 1.9%; branch 2 at q = (1/7, 1/7, 1/9), ×8, 24 cm⁻¹, 2.1 km/s, 1.9 ps, 1.9%. The modes nearest Γ also stand for the longer waves that the mesh misses, so their shares, and those of the lowest frequencies, depend on the mesh. The four-phonon rates are sampled at random, so the lifetime and share of a mode that is scattered mostly that way can be far off.", "It would be 44% higher without four-phonon scattering, the same with one isotope of each element, and the same by relaxation times, which treat every collision as resisting the flow. Tunnelling between modes gives 82% of it, or 0.72 W/(m K), which is left out of the shares of the heat above. Our own correction for the longest sound waves, which phono3py's mesh samples poorly, gives 2% of the conductivity. In grains of 100 nm, whose walls scatter every phonon, it is 0.87 W/(m K), or 99% as much. That includes 0.72 W/(m K) of tunnelling, which was calculated again with the walls' scattering added to the modes' widths. Of the heat in those grains, tunnelling aside, half is carried below 54 cm⁻¹ and nine tenths below 154, and the lowest three branches carry 50%. With tunnelling, the conductivity within such a grain is 0.74 W/(m K) along a, 0.74 along b and 1.14 along c. Tunnelling isn't calculated again for the mean values without four-phonon scattering and with one isotope of each element, but is held at 0.72 W/(m K).", "By the fitted force constants, the lowest optical mode at Γ is 65 cm⁻¹, moving the atoms mostly along c, with 66% of its kinetic energy on Pd and 31% on K (31% on K2); and the lowest mode of the waves that double the cell, at Z, is 41 cm⁻¹, with 75% of its kinetic energy on K (47% on K1 and 27% on K2) and 25% on Pd. A mode can be low because its atoms are heavy, so these shares needn't show which atom is held most loosely.", "At 600 K its phonons are strongly damped. Heat then also shifts their frequencies, which is left out, and can change the value by a third or more. The widths and the four-phonon share may be too high, and the conductivity too low, since the crystal has stiff bonds, with phonons up to 1915 cm⁻¹, and where such bonds swing, as in a molecular ion, this method can overstate four-phonon scattering. Hydrogen's zero-point motion is large, and its effect on the force constants is left out. In our test, r²SCAN gave LiH 1.5 times its measured conductivity, and NaH 3 times a pressed pellet's.", "A separate calculation of its harmonic spectrum, by frozen waves, found no imaginary mode at its own wavevectors."]}, "run_times": {"this_property": ["Drawing of randomly displaced supercells: 1 s on 4 vCPUs (AMD EPYC).", "r²SCAN single point, 70 runs: from 8 s (72 atoms, 4 k-points) to 30 s (90 atoms, 6 k-points) on 16 vCPUs (AMD EPYC), summing to 17 min.", "r²SCAN DFPT permittivity and Born charges with their ground state (18 atoms, 36 k-points, further k-points of its own for the field's response): 11 s on 16 vCPUs (AMD EPYC).", "phono3py and FourPhonon, phonon Boltzmann transport with three-phonon scattering and randomly sampled four-phonon processes, after a fit of force constants to given forces (18 atoms, 441 three-phonon q-points): 3.6 min on 16 vCPUs (AMD EPYC).", "Together these used 5.5 vCPU-hours."]}}